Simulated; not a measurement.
{"formula": "K3Ta2MoO9", "space_group": "C2/m", "property": "Bader charges", "method": {"name": "r²SCAN+U (U = 2.7 eV on Mo), with Bader's analysis of the density", "program": "our DFT code", "known_error": "In our tests on over 100 crystals, our DFT code's and VASP's mean charges of an element differed by 0.01 e in the median, and by about 0.3 e at most, in perchlorates, where our DFT code's match a calculation with all the electrons."}, "notes": ["Sites are numbered by element in the order of the structure's list, and are given only where an element's atoms differ by 0.05 e or more.", "A Bader charge is not an oxidation state: in a salt it's usually smaller, and in an alloy it also counts how the atoms share the space.", "Our own script averages the atoms' charges, and gives any maximum of the density on a bond between two like atoms of a non-metal or metalloid to those atoms.", "The values leave out spin–orbit coupling.", "The remaining notes are on the crystal's structure and ground state.", "The gap in r²SCAN+U may be too narrow, but a U on Mo or W can also open a gap in a crystal that is really a metal.", "r²SCAN+U can choose the wrong magnetic order, or give one to a crystal that really has none.", "A U can give moments to a compound with one d electron that really has none, as it does the metal SrVO₃, and VO₂, whose ions really pair.", "With a U, an order of the d orbitals can distort a crystal far more than it really does."], "structure": {"cell": {"a": 9.732, "b": 5.643, "c": 6.897, "beta": 90.43}, "sites": [["K", "2a", 0, 0, 0], ["K", "4i", 0.3336, 0, 0.3345], ["Ta", "4i", 0.3359, 0, 0.8329], ["Mo", "2c", 0, 0, 0.5], ["O", "2b", 0, 0.5, 0], ["O", "4e", 0.25, 0.25, 0], ["O", "4i", 0.1567, 0, 0.6633], ["O", "8j", 0.0879, 0.2532, 0.3333]], "relaxed_in": "r²SCAN+U (U = 2.7 eV on Mo)", "starting_structure": "a calculated one from the Alexandria database"}, "values": {"mean_charges_e": {"K": 0.84, "Ta": 3.01, "Mo": 2.7, "O": -1.25}, "charges_of_unlike_sites_e": {"O1": -1.27, "O2": -1.3, "O3": -1.2, "O4": -1.24}, "mean_basin_volumes_Å3": {"K": 15.4, "Ta": 9.1, "Mo": 9.3, "O": 12.9}}, "ground_state": {"method": "r²SCAN+U", "program": "our DFT code", "energy_above_hull_meV_per_atom": 32, "magnetic_order": "antiferromagnetic"}, "notes_on_the_results": {"notes": ["The remaining notes are on the crystal's structure and ground state.", "The crystal's relaxation began in space group P-3m1 with 15 atoms in the primitive cell, and didn't keep that symmetry."]}, "run_times": {"this_property": ["Our DFT code, r²SCAN+U single point with Bader charges (30 atoms, 120 k-points, spin-polarised): 2.4 min on 16 vCPUs (Intel Xeon)."]}}